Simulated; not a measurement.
{"formula": "HfNi2Si3", "space_group": "I4/mmm", "property": "plasma frequency and Fermi velocity", "method": {"name": "r²SCAN", "program": "The DFT code and BoltzTraP2 26.3.1", "known_error": "In our tests on 28 metals, its plasma frequencies missed the measured ones by 13% in the median and were mostly too high, most of all in the magnets Fe and FeSn, at 1.7 and 2.6 times the measured."}, "notes": ["BoltzTraP2 interpolated the bands from 858 irreducible k-points. The sums over the Fermi surface are at 300 K, without spin–orbit coupling. The plasma frequency is Drude's, unscreened. All electrons are taken to have one mean free path λ, which isn't calculated. Correlations that make electrons heavier are left out."], "structure": {"cell": {"a": 3.762, "c": 23.312}, "sites": [["Hf", "4e", 0, 0, 0.1503], ["Ni", "4d", 0, 0.5, 0.25], ["Ni", "4e", 0, 0, 0.3999], ["Si", "4e", 0, 0, 0.3049], ["Si", "8g", 0, 0.5, 0.0505]], "relaxed_in": "r²SCAN", "starting_structure": "a calculated one, made by putting other elements into a structure from the Materials Project or the Crystallography Open Database and relaxing it with the learned potential PET-OMat"}, "values": {"plasma_frequency_eV": 3.8, "rms_fermi_velocity_1e5_m_per_s": 5.12, "resistivity_times_mean_free_path_1e-16_ohm_m2": 18.7, "lowest_plasma_frequency_eV": 2.4, "highest_plasma_frequency_eV": 4.34, "resistivity_times_mean_free_path_along_best_axis_1e-16_ohm_m2": 14.3, "resistivity_times_mean_free_path_along_worst_axis_1e-16_ohm_m2": 48.3}, "ground_state": {"method": "r²SCAN", "program": "dft", "energy_above_hull_meV_per_atom": 0, "magnetic_order": "none"}, "notes_on_the_results": {"notes": ["The plasma frequency is 4.34 eV in the ab plane and 2.40 along c, with a root mean square of 3.80. On their own k-mesh, these sums have 0.29 states per eV and atom at the Fermi level.", "The resistivity times λ is 14.3 × 10⁻¹⁶ Ω m² in the ab plane and 48.3 along c, with a harmonic mean of 18.7."]}, "run_times": {"this_property": ["r²SCAN single point with band energies (12 atoms, 256 k-points, bands at 65 k-points): 19 s on 4 vCPUs (AMD EPYC).", "r²SCAN single point with band energies, 6 runs (12 atoms, 256 k-points): from 9 s (bands at 132 k-points) to 27 s (bands at 858 k-points) on 16 vCPUs (AMD EPYC), summing to 1.8 min.", "BoltzTraP2, band interpolation and Boltzmann transport, 4 runs (12 atoms, 5 bands): from 3 s (132 irreducible k-points) to 7 s (858 irreducible k-points) on 4 vCPUs (AMD EPYC), summing to 18 s.", "Together these used 31 vCPU-minutes."]}}